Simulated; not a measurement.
{"material": "amorphous SiO₂/largely crystalline HfO₂ with an oxide layer of 75% Ti and 25% Li", "family": "dipole layers between amorphous silica and largely crystalline hafnia", "design": {"dopant": "Li", "codopant": "Ti", "share": 75}, "added_cations_1e14_per_cm2": {"Li": 1.81, "Ti": 5.44}, "method": "Learned potentials made this structure. NEP89 quenched the two films, and PET-MAD relaxed them, and then, with every mass set to 25 u, melted the middle of the stack at 5000 K, held it at 3200 K for 4.5 ps, cooled it to 1400 K in 9 ps and then to 100 K, and relaxed it. r²SCAN at 500 eV (PAW, Γ point, dipole correction) then relaxed it for up to 12 steps, towards 0.12 eV/Å. Atoms tagged 0 stayed where the potentials put them, and those tagged 2 moved as one body. The undoped stacks' and crystalline oxides' values were calculated beforehand in the DFT code, with the same PAW files. A threshold shift is the vacuum step of a blank, which is the same stack with a layer of HfO₂, less this stack's.", "check_against_measurements": "This method missed its check: for six elements, differences between mean shifts were 0.32 V off, where 0.25 was allowed and predicting no change gives 0.44. That supports a large change's direction, and not its size. The other quantities are unchecked. No measured shift was compared for Li. Measured with Ti alone, in other stacks: about +0.25 V for 1 nm of its oxide (Maeng et al., Applied Physics Letters 96, 082905, 2010).", "limits": "There is no silicon channel, gate metal or fixed charge, and the layer was put at the interface by hand. The potentials have no explicit long-range electrostatics. PET-MAD's energies favour large dipoles more than r²SCAN's do, so it probably exaggerates differences between layers. The slab's free faces can set its gap. The melt's height is fixed by an assumed volume for each oxide, which the added thickness mostly repeats.", "note": "This is one small glass. Its step scatters from glass to glass by 0.6 to 1.2 V, depending on the layer, so only the mean of many is a prediction. A state's shares are as the DFT code divides it among the atoms, and another division would give other shares.", "zero_of_the_shifts": "The blank only adds HfO₂ to HfO₂, which should shift nothing, yet its vacuum step lies 0.26 ± 0.05 V from that of the stack with no layer, for an unknown cause. So the zero of these shifts is unsure by about that much, and those from the blank were mostly more negative than the measured ones.", "threshold_shift_of_all_cells_V": {"mean": -0.454, "standard_error": 0.077, "cells": 128, "mean_from_the_stack_with_no_layer": -0.189}, "r2SCAN": {"vacuum_step_hafnia_less_silica_eV": -0.528, "slab_gap_eV": 3.009, "highest_filled_state_shares": {"O": 0.95, "Si": 0.0, "Hf": 0.04, "Ti": 0.01, "Li": 0.0}, "lowest_empty_state_shares": {"O": 0.2, "Si": 0.0, "Hf": 0.03, "Ti": 0.77, "Li": 0.0}, "threshold_shift_V": -1.294, "largest_force_left_eV_per_angstrom": 0.114, "dopants": {"Li": {"effective_coordination_number": 3.74, "oxygen_bond_angstrom": 2.045, "share_of_its_oxygens_on_Si": 0.12, "share_of_its_oxygens_on_Hf": 0.75}, "Ti": {"effective_coordination_number": 5.08, "oxygen_bond_angstrom": 1.927, "share_of_its_oxygens_on_Si": 0.05, "share_of_its_oxygens_on_Hf": 0.77}}, "Si_O_Si_bridges": 46, "oxygens_on_one_Si": 4, "O_O_bonds": 0}, "structure_from_the_learned_potentials": {"cell_angstrom": [10.5, 10.5, 28.0], "elements": "O O Si O O O O O O Si Si Si Si O O Si O Si O O O Si Si O O Si O O Si O O O O Si O Si Si O O Si O O O O O O O O Si O O O Si O O O O Si Si Si Si O Si Si O O O O O Si O O Hf O O Hf O Hf Hf O O O Hf Hf O O Hf O Hf O Hf O O O Hf O Hf O O O O O Hf O O O O O O O O O O O O O O O O Hf O O Hf Hf O O O Hf O O Hf Hf O O O Hf O O Hf Hf O Hf Hf Hf Ti O O Ti Ti O O Ti O Ti O O Li O O Li Ti O O O O", "tags": "110010010100100011101110111010101001111001101001011001010110000100111010212121212121211122222212111112212222111211112111111211222211222212212122111111111111111111111", "positions_angstrom": [[0.172, 2.76, 12.207], [4.333, 8.359, 9.658], [0.344, 5.976, 5.986], [9.718, 9.804, 5.174], [4.625, 4.634, 13.31], [4.152, 6.838, 7.673], [7.251, 0.693, 5.059], [8.848, 4.462, 11.444], [0.529, 8.757, 7.293], [6.931, 9.742, 11.066], [0.458, 9.596, 8.665], [3.5, 6.407, 6.246], [5.206, 5.404, 11.97], [6.832, 5.11, 6.536], [0.654, 3.058, 7.718], [5.507, 4.121, 6.404], [7.029, 10.178, 9.531], [9.471, 8.459, 11.118], [7.38, 4.932, 8.913], [6.113, 8.684, 7.678], [1.657, 2.511, 10.018], [6.033, 3.982, 9.295], [8.325, 5.878, 12.025], [4.323, 5.068, 5.789], [9.81, 8.986, 9.621], [2.754, 10.315, 10.842], [8.946, 6.329, 13.472], [5.189, 3.599, 7.912], [0.453, 2.12, 9.009], [5.562, 2.706, 5.532], [6.739, 5.758, 12.314], [8.28, 10.356, 7.262], [6.238, 0.456, 11.826], [6.818, 10.139, 7.945], [4.544, 0.043, 5.142], [1.607, 2.351, 11.645], [3.866, 3.17, 13.351], [6.087, 8.436, 11.449], [1.813, 9.602, 9.703], [5.759, 1.071, 5.696], [3.595, 9.379, 7.293], [4.245, 6.701, 11.863], [6.152, 2.499, 10.047], [9.48, 6.137, 6.916], [2.561, 3.373, 12.418], [8.721, 3.647, 7.266], [3.735, 7.748, 5.284], [1.901, 0.769, 11.857], [0.486, 8.895, 5.659], [9.573, 2.35, 9.879], [8.696, 7.044, 10.946], [1.92, 6.02, 6.464], [4.563, 8.34, 8.097], [8.273, 1.999, 12.279], [1.916, 9.595, 5.214], [5.186, 4.764, 10.467], [0.292, 7.362, 5.09], [4.499, 8.148, 11.244], [5.288, 1.562, 11.08], [8.717, 0.44, 5.79], [3.476, 9.358, 5.664], [0.119, 4.393, 5.507], [10.071, 3.192, 6.501], [9.273, 2.898, 11.42], [9.642, 1.796, 5.789], [0.574, 0.648, 8.289], [3.408, 9.182, 11.816], [1.11, 9.286, 14.714], [4.837, 2.29, 12.425], [8.234, 5.179, 7.403], [8.404, 9.584, 11.736], [5.866, 0.78, 7.292], [6.699, 5.926, 21.415], [0.19, 9.075, 17.237], [4.95, 7.039, 21.124], [8.46, 4.193, 18.802], [6.698, 4.553, 22.887], [4.971, 4.306, 18.761], [1.451, 3.262, 22.515], [9.143, 9.472, 14.537], [3.201, 4.553, 22.886], [10.41, 3.301, 18.503], [8.45, 8.512, 22.511], [3.219, 2.202, 16.821], [1.452, 9.768, 20.928], [3.063, 0.522, 19.199], [10.428, 2.778, 16.449], [6.784, 1.108, 14.979], [3.199, 5.926, 21.412], [3.199, 9.803, 22.887], [10.2, 0.679, 21.411], [10.2, 4.556, 22.887], [3.2, 2.112, 22.941], [6.7, 7.362, 22.94], [1.504, 9.652, 18.808], [1.451, 4.517, 20.931], [8.359, 5.506, 15.312], [10.107, 5.67, 19.316], [1.289, 6.346, 17.632], [4.788, 0.85, 17.077], [6.722, 0.141, 19.197], [8.448, 4.517, 20.932], [8.45, 3.262, 22.514], [4.192, 9.082, 14.597], [10.2, 2.114, 22.939], [3.199, 7.362, 22.937], [4.95, 1.791, 21.124], [10.2, 7.365, 22.939], [6.642, 3.138, 18.644], [3.116, 8.458, 19.325], [1.359, 6.752, 14.124], [8.448, 9.767, 20.927], [4.867, 3.453, 16.796], [10.317, 0.414, 19.327], [10.066, 6.961, 15.838], [9.76, 1.526, 14.875], [8.449, 7.042, 21.123], [3.15, 3.209, 18.659], [6.759, 5.671, 19.275], [6.632, 2.483, 16.494], [5.39, 8.264, 17.906], [6.984, 4.062, 15.266], [8.3, 0.733, 13.814], [6.699, 0.676, 21.414], [10.363, 8.268, 19.405], [1.73, 3.954, 16.658], [10.199, 9.805, 22.88], [1.451, 8.512, 22.511], [4.949, 9.764, 20.93], [1.451, 1.794, 21.124], [8.652, 9.909, 18.773], [1.496, 4.541, 18.761], [4.951, 4.515, 20.929], [6.701, 2.112, 22.94], [6.7, 9.803, 22.886], [4.95, 8.51, 22.513], [3.258, 5.693, 19.276], [8.45, 1.793, 21.123], [3.199, 0.676, 21.415], [3.524, 7.178, 17.825], [1.449, 7.042, 21.122], [4.792, 10.015, 18.726], [10.199, 5.928, 21.415], [4.951, 3.261, 22.513], [1.13, 5.802, 15.719], [8.505, 2.983, 17.051], [6.907, 6.832, 15.818], [2.78, 8.4, 15.178], [10.471, 7.98, 14.039], [8.485, 5.642, 17.397], [0.114, 8.347, 12.215], [6.732, 6.887, 17.602], [5.081, 5.836, 17.437], [9.96, 7.193, 18.052], [8.829, 0.315, 16.98], [4.045, 0.765, 10.344], [5.193, 5.118, 15.545], [8.178, 8.067, 18.072], [1.266, 1.179, 16.638], [5.185, 10.485, 15.259], [10.273, 10.3, 15.935], [3.528, 2.536, 14.782], [10.217, 4.472, 15.306], [3.041, 6.593, 15.869], [2.812, 9.002, 16.97]]}, "structure_after_r2SCAN": {"cell_angstrom": [10.5, 10.5, 28.0], "elements": "O O Si O O O O O O Si Si Si Si O O Si O Si O O O Si Si O O Si O O Si O O O O Si O Si Si O O Si O O O O O O O O Si O O O Si O O O O Si Si Si Si O Si Si O O O O O Si O O Hf O O Hf O Hf Hf O O O Hf Hf O O Hf O Hf O Hf O O O Hf O Hf O O O O O Hf O O O O O O O O O O O O O O O O Hf O O Hf Hf O O O Hf O O Hf Hf O O O Hf O O Hf Hf O Hf Hf Hf Ti O O Ti Ti O O Ti O Ti O O Li O O Li Ti O O O O", "tags": "110010010100100011101110111010101001111001101001011001010110000100111010212121212121211122222212111112212222111211112111111211222211222212212122111111111111111111111", "positions_angstrom": [[0.217, 3.02, 12.028], [4.331, 8.377, 9.653], [0.344, 5.976, 5.986], [9.718, 9.804, 5.174], [4.7, 4.64, 13.265], [4.152, 6.838, 7.673], [7.251, 0.693, 5.059], [8.675, 4.405, 11.198], [0.529, 8.757, 7.293], [6.956, 9.763, 11.075], [0.458, 9.596, 8.665], [3.5, 6.407, 6.246], [5.269, 5.431, 11.931], [6.832, 5.11, 6.536], [0.654, 3.058, 7.718], [5.507, 4.121, 6.404], [7.064, 10.171, 9.526], [9.477, 8.44, 11.052], [7.386, 4.971, 8.881], [6.113, 8.684, 7.678], [1.747, 2.541, 9.992], [6.073, 3.984, 9.264], [8.358, 5.826, 11.903], [4.323, 5.068, 5.789], [9.765, 9.016, 9.566], [2.739, 10.324, 10.812], [9.237, 6.061, 13.23], [5.189, 3.599, 7.912], [0.536, 2.116, 8.994], [5.562, 2.706, 5.532], [6.784, 5.846, 12.27], [8.28, 10.356, 7.262], [6.226, 0.489, 11.76], [6.818, 10.139, 7.945], [4.544, 0.043, 5.142], [1.639, 2.41, 11.633], [4.046, 3.12, 13.3], [6.104, 8.462, 11.434], [1.805, 9.581, 9.69], [5.759, 1.071, 5.696], [3.595, 9.379, 7.293], [4.278, 6.71, 11.82], [6.229, 2.461, 9.901], [9.48, 6.137, 6.916], [2.584, 3.262, 12.604], [8.721, 3.647, 7.266], [3.735, 7.748, 5.284], [1.841, 0.792, 11.79], [0.486, 8.895, 5.659], [9.628, 2.327, 9.773], [8.698, 7.041, 10.86], [1.92, 6.02, 6.464], [4.563, 8.34, 8.097], [8.449, 1.892, 12.103], [1.916, 9.595, 5.214], [5.244, 4.752, 10.447], [0.292, 7.362, 5.09], [4.522, 8.175, 11.237], [5.325, 1.552, 10.92], [8.717, 0.44, 5.79], [3.476, 9.358, 5.664], [0.119, 4.393, 5.507], [10.071, 3.192, 6.501], [9.303, 2.929, 11.258], [9.642, 1.796, 5.789], [0.574, 0.648, 8.289], [3.397, 9.194, 11.799], [1.685, 9.442, 14.353], [4.907, 2.45, 12.143], [8.234, 5.179, 7.403], [8.439, 9.565, 11.75], [5.866, 0.78, 7.292], [7.428, 6.12, 21.015], [0.679, 9.24, 16.898], [5.68, 7.233, 20.724], [9.121, 4.396, 18.438], [7.427, 4.746, 22.487], [5.632, 4.505, 18.401], [2.181, 3.456, 22.115], [9.714, 9.528, 14.408], [3.93, 4.747, 22.486], [10.978, 3.437, 18.142], [9.18, 8.706, 22.111], [3.826, 2.2, 16.808], [2.182, 9.961, 20.528], [3.746, 0.745, 18.631], [11.04, 2.855, 16.144], [7.372, 1.148, 14.779], [3.928, 6.12, 21.012], [3.929, 9.996, 22.487], [10.93, 0.873, 21.011], [10.929, 4.749, 22.488], [3.93, 2.306, 22.542], [7.43, 7.556, 22.54], [2.177, 9.814, 18.379], [2.181, 4.71, 20.531], [8.919, 5.304, 15.092], [10.828, 5.828, 18.937], [1.933, 6.463, 17.195], [5.538, 0.98, 16.767], [7.46, 0.312, 18.802], [9.178, 4.711, 20.532], [9.18, 3.456, 22.114], [4.798, 9.168, 14.205], [10.93, 2.308, 22.539], [3.929, 7.555, 22.537], [5.68, 1.984, 20.724], [10.93, 7.559, 22.539], [7.344, 3.32, 18.242], [3.877, 8.702, 18.869], [1.961, 6.952, 13.782], [9.178, 9.96, 20.527], [5.397, 3.541, 16.554], [11.076, 0.578, 18.952], [10.693, 7.07, 15.469], [10.416, 1.605, 14.475], [9.179, 7.235, 20.723], [3.814, 3.396, 18.505], [7.437, 5.857, 18.888], [7.176, 2.616, 16.181], [6.058, 8.45, 17.416], [7.32, 4.128, 14.851], [8.841, 0.717, 13.638], [7.429, 0.87, 21.014], [11.097, 8.402, 19.031], [2.388, 3.931, 16.423], [10.929, 9.999, 22.48], [2.181, 8.706, 22.111], [5.679, 9.958, 20.53], [2.181, 1.987, 20.724], [9.394, 10.114, 18.365], [2.148, 4.695, 18.388], [5.68, 4.708, 20.529], [7.43, 2.306, 22.54], [7.43, 9.997, 22.486], [5.68, 8.704, 22.113], [3.92, 5.903, 18.854], [9.179, 1.987, 20.723], [3.929, 0.87, 21.015], [4.21, 7.351, 17.389], [2.179, 7.236, 20.722], [5.549, 10.146, 18.349], [10.928, 6.121, 21.015], [5.68, 3.455, 22.113], [1.766, 5.925, 15.329], [9.096, 3.453, 16.421], [7.636, 6.866, 15.454], [3.363, 8.461, 14.723], [10.983, 8.124, 13.843], [9.186, 5.88, 17.099], [0.23, 8.353, 12.016], [7.422, 7.062, 17.189], [5.757, 5.994, 17.041], [10.602, 7.356, 17.662], [9.635, 0.794, 16.719], [4.034, 0.744, 10.276], [5.605, 5.187, 15.173], [8.836, 8.283, 17.699], [1.89, 1.211, 16.386], [5.589, 10.761, 14.836], [11.007, 10.504, 15.599], [4.041, 2.327, 14.678], [10.956, 4.568, 14.977], [3.721, 6.678, 15.451], [3.297, 9.057, 16.513]]}, "run_times": ["melt and quench of 2 cells with the learned potential PET-MAD, 64 runs (165 atoms): 2,270 to 5,485 s each on 4 vCPUs (AMD EPYC, Intel Xeon).", "r²SCAN relaxation, 128 runs (165 atoms): 124 to 843 s each on 16 vCPUs (AMD EPYC, Intel Xeon).", "HSE06 single point, 4 runs (165 atoms): 485 to 1,230 s each on 16 vCPUs (AMD EPYC, Intel Xeon)."]}